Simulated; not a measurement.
{"formula": "Pt5SnP", "space_group": "P4/mmm", "property": "phonon-limited electrical resistivity", "method": {"name": "An attempt at harmonic phonons and their coupling to the electrons by linear response in r²SCAN, without spin–orbit coupling", "program": "dft", "known_error": "In our tests, several metals that have been made had an imaginary phonon in PBEsol, and of the 48 that didn't, three had one in r²SCAN."}, "structure": {"cell": {"a": 3.956, "c": 7.11}, "sites": [["Pt", "1a", 0, 0, 0], ["Pt", "4i", 0, 0.5, 0.2997], ["Sn", "1c", 0.5, 0.5, 0], ["P", "1b", 0, 0, 0.5]], "relaxed_in": "r²SCAN", "starting_structure": "a calculated one from the Materials Project"}, "values": {"resistivity_300K_microohm_cm": null}, "ground_state": {"method": "r²SCAN", "program": "dft", "energy_above_hull_meV_per_atom": 19, "magnetic_order": "none"}, "notes_on_the_results": {"notes": ["No value is given. In r²SCAN it has an imaginary harmonic phonon, of 1.8i meV at q = (0.33, 0.33, 0.5) in the reciprocal axes of the cell that is given, which is small enough to be an error of the meshes or the functional. In that phonon, Pt has 87% of the atoms' mean square displacement and Sn 13%. That displacement is 80% in the plane of a and b and 20% along c. Of the mean square motion between Pt and its nearest neighbours (Pt, Sn and P), 12% is along the bonds and the rest across them. There were 2 runs, in which the phonons' mesh, the k-points and the Fermi surface's mesh stood for supercells of the following widths. At 12, 36 and 95 Å, a calculated phonon was imaginary, at 1.8i meV. At 12, 47 and 95 Å, the same happened. Spin–orbit coupling is left out, which may matter with Pt."]}, "run_times": {"this_property": ["r²SCAN single point, 2 runs (7 atoms): 5 s (96 k-points) and 12 s (810 k-points) on 4 vCPUs (AMD EPYC).", "r²SCAN relaxation (7 atoms, 384 k-points, 4 steps): 12 s on 4 vCPUs (AMD EPYC).", "r²SCAN DFPT electron–phonon coupling with its ground state, Boltzmann resistivity and Eliashberg equations, completed despite an imaginary phonon, 2 runs (7 atoms, 18-point q-mesh, 9,216-point fine k- and q-mesh): 7.4 min (486 k-points) and 9.9 min (1,152 k-points) on 60 vCPUs (Intel Xeon).", "Together these used 17 vCPU-hours."]}}